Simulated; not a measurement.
{"what": "The passage of one Ag atom through monolayer 1H-MoS₂ with two S vacancies, one in each face and as close as they can be, at 6% biaxial tension.", "series": ["Metals through monolayer 1H-MoS₂ with two S vacancies, one in each face and as close as they can be, at 6% biaxial tension (the metal changes)", "Ag through monolayer 1H-MoS₂ with two S vacancies, one in each face and as close as they can be, under biaxial tension (the strain changes)"], "method": "Plane-wave PAW DFT in our DFT code, with a smooth cutoff about 450 eV, Gaussian smearing of 0.01 eV, a dipole correction and a search for lower electronic states at each minimum and top. Structures, and every value that names no other method, are from r²SCAN+rVV10 on Γ alone, at its own lattice constant. The values of HSE06+rVV10, rev-vdW-DF2, RPBE are single points at those structures, and not their own minima or saddles. HSE06's rVV10 has our DFT code's own fitted damping. RPBE has no dispersion. Each value under energies includes the change that r²SCAN+rVV10 gave on a Γ-centred 3×3 k-mesh. The periodic cell is neutral, with one guest, and the sheet free-standing, with no substrate, metal film or field. Energies are static, with no zero-point or thermal terms, and with collinear spin and no spin–orbit coupling.", "search": "The learned potential PET-MAD-S 1.6 proposed the structures: it dropped the atom on up to ten spots of each face (or of one, where they're alike) and put it at 16 random places in the sheet, all within 2.5 Å of the defect's middle, and relaxed 7 ways through, of which 2 had their minima relaxed in DFT. The minima and tops given here were then relaxed in r²SCAN+rVV10, with every atom free and the cell fixed, the tops by a climbing elastic band. The atom was also dropped into the widest channel in r²SCAN+rVV10 itself. The path is the lowest over all those hops, which may be joined through copies by symmetry. Hops that looked far lower than the highest weren't climbed. No path was tried on which the atom stays behind in place of one of the sheet's, so a lower route may exist.", "lab_check": "The barriers are unchecked, as we found no measured one for a metal's passage through a known opening. Against related measurements, mostly on supported sheets or bulk crystals, r²SCAN+rVV10 missed two of our marks. Taking a top under the free atom's energy plus 0.3 eV as passable, it gave 4 of 5 reported outcomes (3 of them inferred with DFT's help), but not the only one that was blocked, Au at bilayer silica. For K on graphene it gave a binding 46% (0.46 eV) stronger, and a height just over 7% lower, than those on graphite, against marks of 25% and 7%. It met our marks on 6 bond lengths in graphene's holes (1.2% off on average; 4 are EXAFS fits of N-doped carbon powders) and on adatoms' sites and magnetism (5 of 6 right, but not Co's site).", "known_errors": "The search can miss a lower path or minimum. A second one, with other random starts and twice the effort, moved 5 of 58 random cases' barriers by over 0.1 eV: one down by 0.4 eV (53%), and four up by 8 to 14%. Another learned potential led DFT to a barrier over 0.1 eV lower in 2 of 27 (by 4 to 5%), and to such a deeper minimum in 1 of 28 (by 7% of its binding). Cells about twice as large moved 10 barriers by 0.05 eV on average (1.5% of their mean, but 45% of the smallest), and their binding energies by up to 7%, though the cases that depend most on the k-mesh weren't among them. In 4 cases VASP, on the same structures, differed by up to 0.02 eV in the barrier (at most 8%) and up to 0.13 eV in the binding energy (29% of that one).", "definitions": "A minimum counts if the guest has pulled none of the sheet's atoms from its place and lies within 3.3 Å of the defect's axis, or else only where no other was found. A landing is the lowest such one that an atom dropped from that side relaxed into, which can lie within the sheet, or at which the proposed paths stopped at over 2.1 Å from the middle on that side, if the way from there has the same top. A barrier is the path's top over that landing, so it leaves out the energy to get away again afterwards. The binding energy is the free atom's and the empty sheet's, less that of the deepest minimum that counts, which needn't lie on the path. A height is over the sheet's middle plane, as that lies about the atom. The solid metal is fcc Ag.", "empty_sheet": {"cell": "Mo27S52", "unstrained_lattice_constant_A": 3.172, "faces_are_alike": true, "widest_straight_channel_radius_to_the_nuclei_A": 1.88, "cell_moment_muB": {"r²SCAN+rVV10": 0.0, "HSE06+rVV10": 0.0, "rev-vdW-DF2": 0.0, "RPBE": 0.0}, "highest_filled_and_lowest_empty_level_from_the_upper_vacuum_eV": {"r²SCAN+rVV10": [-5.77, -5.45], "HSE06+rVV10": [-6.1, -5.48]}, "about": "This is the lowest form that was found from starts near the plain cut. One whose atoms have hopped to other sites could be lower.", "largest_move_as_the_opening_relaxed_A": 0.12}, "free_atom_moment_muB": {"r²SCAN+rVV10": 1.0, "HSE06+rVV10": 1.0, "rev-vdW-DF2": 1.0, "RPBE": 1.0}, "outcome": "In r²SCAN+rVV10 the opening holds the atom 1.9 eV more tightly than the perfect sheet does, so getting away costs more than passing.", "energies": {"barrier_from_above_eV": {"r²SCAN+rVV10": 0.82, "HSE06+rVV10": 0.36, "rev-vdW-DF2": 1.3, "RPBE": 1.64}, "binding_energy_eV": {"r²SCAN+rVV10": 3.36, "HSE06+rVV10": 3.65, "rev-vdW-DF2": 2.78, "RPBE": 2.0}, "top_over_the_free_atom_eV": {"r²SCAN+rVV10": -2.54, "HSE06+rVV10": -3.29, "rev-vdW-DF2": -1.47, "RPBE": -0.36}, "deepest_minimum_over_the_solid_metal_eV": {"r²SCAN+rVV10": -0.2}, "top_over_the_solid_metal_eV": {"r²SCAN+rVV10": 0.62}, "deepest_minimum_over_an_adatom_on_the_perfect_sheet_eV": {"r²SCAN+rVV10": -1.93, "HSE06+rVV10": -2.07, "rev-vdW-DF2": -1.78, "RPBE": -1.65}, "top_over_an_adatom_on_the_perfect_sheet_eV": {"r²SCAN+rVV10": -1.11, "HSE06+rVV10": -1.71, "rev-vdW-DF2": -0.48, "RPBE": -0.01}}, "agreement": {"barrier_from_above": "The 4 functionals span 1.28 eV (156% of r²SCAN+rVV10's value), and agree on the sign.", "binding_energy": "The 4 functionals span 1.65 eV (49% of r²SCAN+rVV10's value), and agree on the sign.", "top_over_the_free_atom": "The 4 functionals span 2.93 eV (115% of r²SCAN+rVV10's value), and agree on the sign."}, "rates": {"about": "log₁₀ of the passages a second of an atom at the upper landing, by Arrhenius's law with an assumed, and not calculated, attempt frequency of 10¹³ per second. It leaves out getting away on the far side, and the atom's leaving by easier ways.", "at_100_C": {"r²SCAN+rVV10": 1.9, "HSE06+rVV10": 8.1, "rev-vdW-DF2": -4.6, "RPBE": -9.1, "spread_in_decades": 17.3}, "at_400_C": {"r²SCAN+rVV10": 6.9, "HSE06+rVV10": 10.3, "rev-vdW-DF2": 3.3, "RPBE": 0.7, "spread_in_decades": 9.6}}, "landing_from_above": {"height_A": 1.94, "nearest_neighbours_A": {"Mo": [2.79, 2.79, 2.79]}, "guest_hirshfeld_moment_muB": 0.02, "guest_bader_charge_e": -0.03, "largest_move_of_a_sheet_atom_A": 0.19, "cell_moment_muB": {"r²SCAN+rVV10": 1.0, "HSE06+rVV10": 1.0, "rev-vdW-DF2": 1.0, "RPBE": 1.0}, "highest_filled_and_lowest_empty_level_from_the_upper_vacuum_eV": {"r²SCAN+rVV10": [-5.62, -5.17], "HSE06+rVV10": [-5.95, -5.11]}}, "top_of_the_path": {"height_A": 0.0, "nearest_neighbours_A": {"Mo": [2.55, 2.55, 2.55]}, "guest_hirshfeld_moment_muB": 0.08, "guest_bader_charge_e": -0.34, "largest_move_of_a_sheet_atom_A": 0.72, "cell_moment_muB": {"r²SCAN+rVV10": 1.0, "HSE06+rVV10": 1.0, "rev-vdW-DF2": 1.0, "RPBE": 1.0}, "about_the_moments": "On the finer k-mesh r²SCAN+rVV10 gives the cell 1.44 μB, so these moments, and the splitting of any levels, come partly from the coarser one.", "highest_filled_and_lowest_empty_level_from_the_upper_vacuum_eV": {"r²SCAN+rVV10": [-5.89, -5.79], "HSE06+rVV10": [-6.23, -5.96]}, "energy_of_bending_the_sheet_alone_eV": 0.86}, "path": {"about": "From above to below, in r²SCAN+rVV10, without the finer mesh. Energies count from the landing from above, and the images' include the smearing's entropy.", "steps": [{"minimum_eV": 0.0, "height_A": 1.94, "nearest_neighbours_A": {"Mo": [2.79, 2.79, 2.79]}}, {"hop": "climbed", "top_eV": 0.77, "images_height_A": [1.94, 1.52, 0.9, 0.0, -0.7, -1.28, -1.65, -1.94], "images_eV": [0.0, 0.21, 0.39, 0.77, 0.5, 0.22, 0.18, 0.0], "images_cell_moment_muB": [1.0, 1.0, 1.0, 1.0, 1.0, 1.0, 1.0, 1.0]}, {"minimum_eV": 0.0, "height_A": -1.94, "nearest_neighbours_A": {"Mo": [2.79, 2.79, 2.79]}}], "crosses_this_far_from_the_axis_A": 0.0, "higher_paths_tops_eV": [0.81]}, "structures": {"about": "Cartesian positions in Å, from r²SCAN+rVV10, of the guest and of 24 of the sheet's atoms about its way.", "cell": [[15.132, 8.737, 0.0], [-15.132, 8.737, 0.0], [0.0, 0.0, 17.0]], "empty": ["Mo 3.30 -1.90 0.00", "Mo 1.60 0.91 0.00", "S 3.27 0.02 1.50", "S 3.27 0.02 -1.50", "Mo 5.02 0.98 0.00", "Mo -1.61 0.93 0.00", "Mo -3.36 3.86 0.00", "S -1.65 2.82 1.50", "S -1.65 2.82 -1.50", "Mo 0.00 3.81 0.00", "S 1.65 2.81 1.50", "S 1.65 2.81 -1.50", "Mo 3.35 3.85 0.00", "Mo -1.66 -4.83 0.00", "Mo -3.30 -1.90 0.00", "S -1.61 -2.84 1.50", "S -1.61 -2.84 -1.50", "Mo 1.66 -4.83 0.00", "Mo 0.01 -1.84 0.00", "S 1.62 -2.84 1.50", "S 1.62 -2.84 -1.50", "Mo -5.02 0.98 0.00", "S -3.27 0.02 1.50", "S -3.27 0.02 -1.50"], "landing_from_above": ["Ag 0.03 -0.02 1.95", "Mo 3.36 -1.94 0.00", "Mo 1.74 1.05 0.01", "S 3.35 0.01 1.49", "S 3.34 0.01 -1.49", "Mo 5.05 0.98 0.00", "Mo -1.73 1.00 0.04", "Mo -3.36 3.89 0.01", "S -1.67 2.91 1.52", "S -1.67 2.88 -1.49", "Mo 0.00 3.87 0.00", "S 1.69 2.92 1.51", "S 1.68 2.91 -1.51", "Mo 3.37 3.90 0.00", "Mo -1.70 -4.87 0.00", "Mo -3.35 -1.93 0.00", "S -1.69 -2.92 1.51", "S -1.68 -2.91 -1.51", "Mo 1.68 -4.86 0.00", "Mo -0.04 -2.03 0.01", "S 1.67 -2.90 1.49", "S 1.66 -2.90 -1.49", "Mo -5.05 0.97 0.01", "S -3.35 -0.01 1.52", "S -3.33 0.01 -1.49"], "top_of_the_path": ["Ag 0.02 -0.01 0.00", "Mo 3.44 -1.98 0.00", "Mo 2.20 1.32 0.00", "S 3.54 -0.04 1.51", "S 3.54 -0.04 -1.51", "Mo 5.18 0.93 0.00", "Mo -2.19 1.26 0.00", "Mo -3.39 4.01 0.00", "S -1.73 3.08 1.53", "S -1.73 3.08 -1.53", "Mo 0.00 3.96 0.00", "S 1.74 3.10 1.54", "S 1.74 3.10 -1.54", "Mo 3.39 4.03 0.00", "Mo -1.80 -4.95 0.00", "Mo -3.43 -1.98 0.00", "S -1.82 -3.06 1.54", "S -1.82 -3.06 -1.54", "Mo 1.78 -4.95 0.00", "Mo -0.04 -2.56 0.00", "S 1.80 -3.04 1.51", "S 1.80 -3.04 -1.51", "Mo -5.17 0.93 0.00", "S -3.53 -0.04 1.53", "S -3.53 -0.04 -1.53"]}, "run_times": ["relaxation with r²SCAN+rVV10 in our DFT code (3 atoms): 6 s on 8 vCPUs (AMD EPYC).", "starting structures, relaxed by the learned potential PET-MAD-S 1.6 (79 atoms): 60 s on 4 vCPUs (AMD EPYC).", "r²SCAN+rVV10 relaxations in our DFT code, with searches for lower electronic states, 19 runs (79 to 80 atoms): 336 to 1,759 s each on 16 vCPUs (AMD EPYC, Intel Xeon).", "a search for resting places and paths, by the learned potential PET-MAD-S 1.6 (80 atoms): 567 s on 8 vCPUs (Intel Xeon).", "r²SCAN+rVV10 climbing elastic band in our DFT code, with a search for lower electronic states at its top, 3 runs (80 atoms): 1,560 to 2,838 s each on 16 vCPUs (AMD EPYC, Intel Xeon).", "single points in our DFT code, with searches for lower electronic states, by r²SCAN+rVV10, rev-vdW-DF2, RPBE, 4 runs (1 to 80 atoms): 30 to 1,405 s each on 16 vCPUs (AMD EPYC, Intel Xeon).", "HSE06+rVV10 single point in our DFT code, started from r²SCAN+rVV10's, with searches for lower electronic states, 3 runs (1 to 80 atoms): 14 to 44 s each on one H100.", "single points in our DFT code, with searches for lower electronic states, by r²SCAN+rVV10 (79 atoms): 198 s on 16 vCPUs (AMD EPYC).", "HSE06+rVV10 single point in our DFT code, started from r²SCAN+rVV10's, with searches for lower electronic states (79 atoms): 69 s on one H200.", "r²SCAN+rVV10 relaxation of the solid metal in our DFT code (1 atoms): 7 s on 8 vCPUs (AMD EPYC)."]}